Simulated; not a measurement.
{"series": "Core levels after a step on bare TiN(100): ZrL₄ dissociates at its bond to L", "what_changes": "the ligand L", "about": "These values are gathered from the members' own records, and the series may have further members that aren't given here. A pair of members is compared in the methods that have both. The methods disagree on it if two put it in opposite orders, each by more than any stated margin, and it's otherwise too close to tell if one is within that margin. Signs are counted likewise. A percentage is null where the mean size is within the margin. Agreement between methods doesn't show that they're right.", "quantities": [{"quantity": "Zr 3d5/2 binding energy from the Fermi level, in eV", "methods_and_checks": ["Plane-wave PAW DFT in VASP 6.6.1, as the difference of total energies with and without a core hole, corrected on a surface for the hole's periodic images. Each functional takes the same structure, which r²SCAN+rVV10 in our DFT code relaxed, mostly from a learned potential's proposal. Each element's binding energies are tied to one measured line, so the functionals' agreement on their size shows little, and it's their changes between members that test them. The runs have a frozen core, and on our test molecules r²SCAN's 2p shifts of Al, Si, P and S were on average 6 to 7% larger than all-electron PySCF's, by up to 0.6 eV, and some metals' were off by as large a share or more. A small shift whose initial- and final-state parts nearly cancel can be off by a larger one. A member with unlike atoms of an element gives the sort that its note names. Unless the quantity names an element, that atom can be of another element from one member to the next, as the one that binds comes first. Outside metals each face has its own zero, its vacuum level, so a change of binding energy between faces includes that of their potentials, and spectra wouldn't show it as it stands. Members can differ in their site and coverage, and their own records have the known errors."], "members": [{"member": "Cl", "note": "3d5/2 of Zr in Cl3Zr, bonded to 3 Cl, and to N of the surface; its sort is unchecked against measurements", "r²SCAN": 180.33, "RPBE": 180.21, "PBEsol": 180.18}, {"member": "NEtMe", "note": "3d5/2 of Zr in C9H24N3Zr, bonded to 3 N, and to N of the surface; its sort is unchecked against measurements", "r²SCAN": 180.15, "RPBE": 180.04, "PBEsol": 179.97}, {"member": "NMe₂", "note": "3d5/2 of Zr in C6H18N3Zr, bonded to 3 N, and to N of the surface; its own record has a doubt; its sort is unchecked against measurements", "r²SCAN": 180.06, "RPBE": 179.95, "PBEsol": 179.88}], "agreement": {"margin": 0.1, "all methods": {"on_each_member's_sign": {"agree": 3, "disagree": 0}, "on_each_pair's_order": {"agree": 2, "disagree": 0, "too_close_to_tell": 1}}, "RPBE against r²SCAN": {"on_each_member's_sign": {"agree": 3, "disagree": 0}, "on_each_pair's_order": {"agree": 2, "disagree": 0, "too_close_to_tell": 1}, "mean_difference": -0.113, "mean_absolute_difference_as_percent_of_the_mean_size": 0.1, "mean_absolute_difference_in_changes_between_members_as_percent_of_their_mean_size": 3.7}, "PBEsol against r²SCAN": {"on_each_member's_sign": {"agree": 3, "disagree": 0}, "on_each_pair's_order": {"agree": 2, "disagree": 0, "too_close_to_tell": 1}, "mean_difference": -0.17, "mean_absolute_difference_as_percent_of_the_mean_size": 0.1, "mean_absolute_difference_in_changes_between_members_as_percent_of_their_mean_size": 11.1}}}, {"quantity": "shift from the substrate's own line, of a surface atom that the species has changed, in eV", "methods_and_checks": ["Plane-wave PAW DFT in VASP 6.6.1, as the difference of total energies with and without a core hole, corrected on a surface for the hole's periodic images. Each functional takes the same structure, which r²SCAN+rVV10 in our DFT code relaxed, mostly from a learned potential's proposal. Each element's binding energies are tied to one measured line, so the functionals' agreement on their size shows little, and it's their changes between members that test them. The runs have a frozen core, and on our test molecules r²SCAN's 2p shifts of Al, Si, P and S were on average 6 to 7% larger than all-electron PySCF's, by up to 0.6 eV, and some metals' were off by as large a share or more. A small shift whose initial- and final-state parts nearly cancel can be off by a larger one. A member with unlike atoms of an element gives the sort that its note names. Unless the quantity names an element, that atom can be of another element from one member to the next, as the one that binds comes first. Outside metals each face has its own zero, its vacuum level, so a change of binding energy between faces includes that of their potentials, and spectra wouldn't show it as it stands. Members can differ in their site and coverage, and their own records have the known errors."], "members": [{"member": "Cl", "note": "2p3/2 of surface Ti bonded to 5 N, and to Cl of the species; the mean of 3 at 0.07 and 1 at 0.55 in r²SCAN; its sort is unchecked against measurements", "r²SCAN": 0.19, "RPBE": 0.15, "PBEsol": 0.15}, {"member": "NEtMe", "note": "2p3/2 of surface Ti bonded to 5 N, and to N of the species; the mean of 2 at -0.05 and 1 at 0.52 in r²SCAN; its sort is unchecked against measurements", "r²SCAN": 0.14, "RPBE": 0.1, "PBEsol": 0.09}, {"member": "NMe₂", "note": "2p3/2 of surface Ti bonded to 5 N, and to N of the species; the mean of 2 at -0.01 and 1 at 0.51 in r²SCAN; its own record has a doubt; its sort is unchecked against measurements", "r²SCAN": 0.17, "RPBE": 0.12, "PBEsol": 0.11}], "agreement": {"margin": 0.1, "all methods": {"on_each_member's_sign": {"agree": 2, "disagree": 0, "too_close_to_tell": 1}, "on_each_pair's_order": {"agree": 0, "disagree": 0, "too_close_to_tell": 3}}, "RPBE against r²SCAN": {"on_each_member's_sign": {"agree": 2, "disagree": 0, "too_close_to_tell": 1}, "on_each_pair's_order": {"agree": 0, "disagree": 0, "too_close_to_tell": 3}, "mean_difference": -0.0433, "mean_absolute_difference_as_percent_of_the_mean_size": 26.0, "mean_absolute_difference_in_changes_between_members_as_percent_of_their_mean_size": null}, "PBEsol against r²SCAN": {"on_each_member's_sign": {"agree": 2, "disagree": 0, "too_close_to_tell": 1}, "on_each_pair's_order": {"agree": 0, "disagree": 0, "too_close_to_tell": 3}, "mean_difference": -0.05, "mean_absolute_difference_as_percent_of_the_mean_size": 30.0, "mean_absolute_difference_in_changes_between_members_as_percent_of_their_mean_size": null}}}, {"quantity": "N 1s binding energy from the Fermi level, in eV", "methods_and_checks": ["Plane-wave PAW DFT in VASP 6.6.1, as the difference of total energies with and without a core hole, corrected on a surface for the hole's periodic images. Each functional takes the same structure, which r²SCAN+rVV10 in our DFT code relaxed, mostly from a learned potential's proposal. Each element's binding energies are tied to one measured line, so the functionals' agreement on their size shows little, and it's their changes between members that test them. The runs have a frozen core, and on our test molecules r²SCAN's 2p shifts of Al, Si, P and S were on average 6 to 7% larger than all-electron PySCF's, by up to 0.6 eV, and some metals' were off by as large a share or more. A small shift whose initial- and final-state parts nearly cancel can be off by a larger one. A member with unlike atoms of an element gives the sort that its note names. Unless the quantity names an element, that atom can be of another element from one member to the next, as the one that binds comes first. Outside metals each face has its own zero, its vacuum level, so a change of binding energy between faces includes that of their potentials, and spectra wouldn't show it as it stands. Members can differ in their site and coverage, and their own records have the known errors."], "members": [{"member": "NEtMe", "note": "1s of N in C3H8N, bonded to 2 C, and to Ti of the surface; its own record has a doubt; its sort is unchecked against measurements. With a hole in every cell the work function is under 2 eV, so the species probably draws too many electrons.", "r²SCAN": 397.92, "RPBE": 397.86, "PBEsol": 397.98}, {"member": "NMe₂", "note": "1s of N in C2H6N, bonded to 2 C, and to Ti of the surface; its own record has a doubt; its sort is unchecked against measurements. With a hole in every cell the work function is under 2 eV, so the species probably draws too many electrons.", "r²SCAN": 398.0, "RPBE": 397.94, "PBEsol": 398.06}], "agreement": {"margin": 0.1, "all methods": {"on_each_member's_sign": {"agree": 2, "disagree": 0}, "on_each_pair's_order": {"agree": 0, "disagree": 0, "too_close_to_tell": 1}}, "RPBE against r²SCAN": {"on_each_member's_sign": {"agree": 2, "disagree": 0}, "on_each_pair's_order": {"agree": 0, "disagree": 0, "too_close_to_tell": 1}, "mean_difference": -0.06, "mean_absolute_difference_as_percent_of_the_mean_size": 0.0, "mean_absolute_difference_in_changes_between_members_as_percent_of_their_mean_size": null}, "PBEsol against r²SCAN": {"on_each_member's_sign": {"agree": 2, "disagree": 0}, "on_each_pair's_order": {"agree": 0, "disagree": 0, "too_close_to_tell": 1}, "mean_difference": 0.06, "mean_absolute_difference_as_percent_of_the_mean_size": 0.0, "mean_absolute_difference_in_changes_between_members_as_percent_of_their_mean_size": null}}}, {"quantity": "C 1s binding energy from the Fermi level, in eV", "methods_and_checks": ["Plane-wave PAW DFT in VASP 6.6.1, as the difference of total energies with and without a core hole, corrected on a surface for the hole's periodic images. Each functional takes the same structure, which r²SCAN+rVV10 in our DFT code relaxed, mostly from a learned potential's proposal. Each element's binding energies are tied to one measured line, so the functionals' agreement on their size shows little, and it's their changes between members that test them. The runs have a frozen core, and on our test molecules r²SCAN's 2p shifts of Al, Si, P and S were on average 6 to 7% larger than all-electron PySCF's, by up to 0.6 eV, and some metals' were off by as large a share or more. A small shift whose initial- and final-state parts nearly cancel can be off by a larger one. A member with unlike atoms of an element gives the sort that its note names. Unless the quantity names an element, that atom can be of another element from one member to the next, as the one that binds comes first. Outside metals each face has its own zero, its vacuum level, so a change of binding energy between faces includes that of their potentials, and spectra wouldn't show it as it stands. Members can differ in their site and coverage, and their own records have the known errors."], "members": [{"member": "NEtMe", "note": "1s of C in C9H24N3Zr, bonded to 2 H, N and C; the mean of 2 at 286.62 and 1 at 286.88 in r²SCAN; its own record has a doubt; its sort is unchecked against measurements. With a hole in every cell the work function is under 2 eV, so the species probably draws too many electrons.", "r²SCAN": 286.7, "RPBE": 286.61, "PBEsol": 286.53}, {"member": "NMe₂", "note": "1s of C in C6H18N3Zr, bonded to 3 H and N; its own record has a doubt; its sort is unchecked against measurements. With a hole in every cell the work function is under 2 eV, so the species probably draws too many electrons.", "r²SCAN": 286.61, "RPBE": 286.48, "PBEsol": 286.4}], "agreement": {"margin": 0.1, "all methods": {"on_each_member's_sign": {"agree": 2, "disagree": 0}, "on_each_pair's_order": {"agree": 0, "disagree": 0, "too_close_to_tell": 1}}, "RPBE against r²SCAN": {"on_each_member's_sign": {"agree": 2, "disagree": 0}, "on_each_pair's_order": {"agree": 0, "disagree": 0, "too_close_to_tell": 1}, "mean_difference": -0.11, "mean_absolute_difference_as_percent_of_the_mean_size": 0.0, "mean_absolute_difference_in_changes_between_members_as_percent_of_their_mean_size": null}, "PBEsol against r²SCAN": {"on_each_member's_sign": {"agree": 2, "disagree": 0}, "on_each_pair's_order": {"agree": 0, "disagree": 0, "too_close_to_tell": 1}, "mean_difference": -0.19, "mean_absolute_difference_as_percent_of_the_mean_size": 0.1, "mean_absolute_difference_in_changes_between_members_as_percent_of_their_mean_size": null}}}]}